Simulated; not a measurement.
{"formula": "KAlH2", "space_group": "Cmcm", "property": "elastic stiffness", "method": {"name": "r²SCAN, from the stresses under strains of about 1% with the atoms relaxed, at 0 K", "program": "dft", "known_error": "In our tests of r²SCAN on semiconductors and insulators without moments, the bulk modulus was typically 6% from the measured one (167 crystals), and the shear modulus 4%, mostly too high (57)."}, "notes": ["The constants are the independent ones, in Voigt's notation, with x along a and y in the plane of a and b.", "The first three moduli are a polycrystal's, as Hill's means of Reuss's and Voigt's bounds, and they give the sound speeds and the Debye temperature. The hydrostatic bulk modulus is a single crystal's, in the limit of zero pressure. The minimum conductivity is Cahill's estimate of what vibrations alone would carry in the same solid fully disordered, at high temperature, and isn't the crystal's.", "An elastically stable crystal can still have unstable vibrations.", "The remaining notes are on the crystal's structure and ground state.", "The gap in r²SCAN is typically 20 to 30% too narrow, by our tests."], "values": {"bulk_modulus_GPa": 19.8, "shear_modulus_GPa": 12.1, "young_modulus_GPa": 30.1, "poisson_ratio": 0.25, "elastically_stable": true, "elastic_constants_GPa": {"C11": 33.7, "C12": 7.2, "C13": 10.3, "C22": 34.1, "C23": 9.8, "C33": 64.0, "C44": 10.8, "C55": 18.1, "C66": 4.9}, "density_g_per_cm3": 1.46, "hydrostatic_bulk_modulus_GPa": 18.9, "bulk_modulus_bounds_GPa": [18.9, 20.7], "shear_modulus_bounds_GPa": [10.5, 13.7], "universal_anisotropy_index": 1.7, "bulk_over_shear_modulus": 1.64, "young_moduli_along_x_y_z_GPa": [31.1, 31.6, 59.1], "linear_compressibilities_along_x_y_z_per_TPa": [22.3, 22.1, 8.65], "longitudinal_sound_speed_km_per_s": 4.95, "transverse_sound_speed_km_per_s": 2.87, "mean_sound_speed_km_per_s": 3.19, "debye_temperature_K": 354, "minimum_lattice_thermal_conductivity_W_per_m_K": 0.83}, "structure": {"cell": {"a": 5.435, "b": 12.145, "c": 4.678}, "sites": [["K", "4c", 0, 0.1527, 0.25], ["Al", "4c", 0, 0.4472, 0.25], ["H", "8g", 0.2327, 0.3575, 0.25]], "relaxed_in": "r²SCAN", "starting_structure": "a calculated one from the Open Quantum Materials Database"}, "ground_state": {"method": "r²SCAN", "program": "dft", "energy_above_hull_meV_per_atom": 10, "magnetic_order": "none"}, "run_times": {"this_property": ["r²SCAN relaxation in a fixed cell for the elastic constants, 6 runs (8 atoms, 120 k-points): from 6 s (2 steps) to 16 s (5 steps) on 4 vCPUs, summing to 62 s.", "r²SCAN relaxation in a fixed cell for the elastic constants (8 atoms, 120 k-points, 5 steps): 13 s on 16 vCPUs (Intel Xeon Platinum 8124M).", "Together these used 7.6 vCPU-minutes."]}}